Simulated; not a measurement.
{"formula": "LaPdGa5", "space_group": "P4/mmm", "property": "optical response and colour of a metal", "method": {"name": "r²SCAN", "program": "dft", "known_error": "In our tests on 21 metals, its reflectance near 633 nm missed the measured one by 4 percentage points in the median, but by 19 to 28 in copper, TiN and AuAl₂, and in an earlier test by 38 in VN."}, "notes": ["The spectrum is that of independent particles, without local fields or spin–orbit coupling. The free electrons' damping isn't calculated, but taken as 0.1 eV. The transitions between bands are smeared by 0.1 eV, and their lifetimes, which would smooth peaks and dips, are left out.", "A reflectance is a flat surface's at normal incidence, and the colour is that of its mirror reflection in daylight. They and ε are means over polarisations. The film is free-standing and has that mean ε, and the sunlight is AM1.5G. The sphere is far smaller than the wavelength, and a value for a range is a mean over photon energy.", "r²SCAN misplaces the f levels of La, so the transitions from or to them are unreliable.", "The lowest plasmon is taken as the first energy at which ε₁ rises through zero with an ε₂ under 2, or under 5 if that zero is sharp. The strongest peak of energy loss can lie far higher. Over 8 eV ε₁ often grazes zero, so the plasmon can be many eV wide, and another zero could have counted. Its energy hasn't been tested against measurement."], "structure": {"cell": {"a": 4.441, "c": 7.044}, "sites": [["La", "1a", 0, 0, 0], ["Pd", "1b", 0, 0, 0.5], ["Ga", "1c", 0.5, 0.5, 0], ["Ga", "4i", 0, 0.5, 0.3085]], "relaxed_in": "r²SCAN", "starting_structure": "a calculated one from the Alexandria database"}, "values": {"unscreened_plasma_energy_of_free_electrons_eV": 5.57, "least_unscreened_plasma_energy_over_polarisations_eV": 4.58, "polarisation_of_plasmon_and_onset": "across c", "lowest_plasmon_eV": 13.57, "interband_onset_eV": null, "reflectance_percent": {"450 nm": 64, "550 nm": 68, "633 nm": 69, "650 nm": 68}, "permittivity_at_633_nm": {"ε1": -11, "ε2": 32}, "interband_ε2": {"0.5 eV": 60, "0.75 eV": 40, "1 eV": 29, "1.25 eV": 31, "1.5 eV": 29, "2 eV": 29, "3 eV": 11, "5 eV": 7.3}, "plasmonic_quality_−ε1/ε2_at_633_nm": 0.35, "colour_CIELAB": {"L*": 86, "a*": 0, "b*": 3, "C*": 3}, "sunlight_absorbed_by_an_opaque_piece_percent": 33, "daylight_through_a_10_nm_film_percent": 17, "width_of_hyperbolic_range_eV": 0.0, "absorption_of_a_small_sphere_in_water_um2_per_um3": {"400 to 700 nm": 14, "700 to 1350 nm": 4.2}, "mean_interband_ε2_from_800_to_2500_nm": 35}, "ground_state": {"method": "r²SCAN", "program": "dft", "energy_above_hull_meV_per_atom": 119, "magnetic_order": "none"}, "notes_on_the_results": {"notes": ["The free electrons' plasma energy is 5.57 eV (6.0 across c and 4.6 along c). The plasmon is given for light polarised across c, where the crystal conducts best. With the transitions between bands, the lowest plasmon lies at 13.57 eV, where that polarisation's ε₁ rises through zero and ε₂, with the free electrons' part, is 0.41.", "For light polarised across c, the ε₂ of the transitions between bands is already over 1 at 0.3 eV, the lowest energy that is looked at, so no onset is given. A clear window, in which it stays under 1 just above the plasmon, is looked for only where the plasmon lies under 5 eV.", "At 633 nm, depending on the polarisation, it reflects 70% across c and 66% along c, a contrast of 3 points by the unrounded values.", "The absorption of a small sphere of it in water has no strong, clear peak between 0.5 and 5 eV, but rises to 72 μm² per μm³ by 5 eV. The sphere's plasmon needs ε₁ near −3.5 and a small ε₂.", "From 0.98 eV to 1.89 eV, ε₁ is negative for one polarisation and positive for another. But to count as hyperbolic it has to be larger in size than ε₂ in both, and no such range is 0.05 eV wide. Within that stretch it comes nearest at 1.49 eV, where ε is −8.2 + 27i across c and 9.6 + 34i along c."]}, "run_times": {"this_property": ["r²SCAN single point with independent-particle optics (7 atoms, 400 k-points, 100-point k-mesh for the optics, 107 bands, k·p interpolation between the k-points): 55 s on 4 vCPUs (AMD EPYC)."]}}